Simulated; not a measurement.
{"property": "XPS core-level shifts at a defect", "host": "β-Si₃N₄", "formula": "Si3N4", "space_group": "P6_3/m", "defect": "Cd on a site of Si", "symbol": "Cd_Si(-2)", "charge": -2, "series": ["Core-level shifts of the host's atoms around a guest on a site of Si in β-Si₃N₄"], "method": "Every value is calculated by DFT, and not measured, in the plane-wave PAW program VASP 6.6.1. The cell has 168 sites, on a lattice from r²SCAN in our DFT code, with one mean-value k-point, a cutoff of 410 eV and the PAW files Cd, N and Si_GW. The start is the lowest state of this charge in an earlier search of many sites, shapes and spins, in r²SCAN and HSE06. Its relaxation is in the meta-GGA r²SCAN, as a closed shell. That state's bonds, charges and core levels are used to choose at most three atoms, within 5.5 Å of the defect. On that structure, r²SCAN, the screened hybrid HSE06 and the GGA PBEsol give each one's binding energy as the difference of two total energies (ΔSCF), without and with a whole core hole. Its electron leaves the cell, the valence electrons relax, and the atoms and the other core electrons are held. The hole has no spin, and there is no spin–orbit coupling. Such an energy holds a constant of the PAW file, so only its shift is given, from a reference in the same supercell. Our own code aligns each cell with the perfect one by its far atoms' core levels, and takes out the potential of a charged defect's images, as Kumagai and Oba's point charges (Phys. Rev. B 89, 195205) in the crystal's calculated static permittivity. Bader charges are from critic2, with the smooth valence density summed in the whole density's basins, so they can differ from all-electron ones. The warm-ups start from neutral atoms' density, which in a charged cell draws a harmless warning from VASP's mixer (BRMIX).", "definitions": "A positive shift is to a higher binding energy. It's that between two peaks of one sample, with one Fermi level, in the limit of few defects. A defect that moves the Fermi level also moves all the peaks together, which isn't counted. A charged defect's own potential is counted, with no screening by free carriers or by a nearby defect of the other sign. The initial-state part is from the Kohn–Sham core level in the ground state, and the screening part is the rest, which is negative where the electrons screen the hole better than at the reference. The final state is the one that an SCF with a closed shell reached, and there are no satellites, widths or intensities. Few atoms lie beside a dilute defect, so a shift doesn't show that its peak could be seen. A small v is a vacancy.", "lab_check": "This method missed its lab check, whose mark was a mean miss of 25%. On 36 shifts of a host's atom with one or two known bonds changed, r²SCAN's mean miss was 0.63 eV, or 56% of the measured shifts' mean size (59% in HSE06 and 52% in PBEsol). Of the 34 that were measured at 0.3 eV or more, it gave 33 the right sign and 1 almost no shift, but it gave the smaller shift of Si–H in silicon the wrong sign. All are lines of O, C, Si, Ge or As, so no metal's line was checked, and none was measured at a lone defect in a bulk crystal. They are of the same bond at a surface, at an interface or in a film, where its strain, screening and charge differ. Our shift was too large in 13 of the 14 where our defect was charged (mostly O–H), and too small in 15 of the 22 where it was neutral. On 6 shifts between two forms of a guest, mostly in heavily doped or implanted samples, r²SCAN's mean miss was 2.55 eV (89%), with every sign right. Most of that miss is from two shifts in SiO₂ between forms of opposite charge, which it made about 2.5 times too large.", "known_error": "In our tests in r²SCAN, a cell about twice as large moved 35 shifts at 16 charged defects by a mean 0.02 eV (1.5% of their mean size) and at most 0.08, and 12 shifts at 6 neutral ones by a mean 0.04 eV (6%) and at most 0.15, at a deep defect in silicon. A cutoff of 600 eV with harder PAW files for the light elements moved 20 shifts by a mean 0.01 eV (0.7%). Like atoms' core levels in the perfect cells differ by up to 0.04 eV, and mostly by under 0.01, so a shift of under 0.1 eV means little. Searching 47 defects again, with three times the random moves, found a state that was over 0.1 eV lower at 5 of their 154 stable charges (3%), all in oxides.", "notes": ["Cd's own line isn't given, as this defect is the reference for Cd's other forms in this crystal.", "In our tests on a few gas molecules, the frozen core of this PAW file for Si made Si 2p shifts about 10% larger than all-electron ΔSCF's in PySCF with bonds to F or Cl, and about 20% with bonds to O."], "lines": [{"line": "N 1s", "atom": "N2", "which": "the N whose bonds the defect changes most, or one of several such, which is on or near a site of its own, 2.1 Å from the nearest part of the defect", "neighbours_in_r²SCAN": "2 Si at 1.63 to 1.64 Å and 1 Cd at 2.07 Å", "Bader_charge_in_r²SCAN_e": -2.16, "against": "the line of N on the same kind of site in the perfect crystal", "shift_eV": {"r²SCAN": -2.63, "HSE06": -2.65, "PBEsol": -2.49}, "shift_from_the_mean_line_of_all_its_sites_eV": {"r²SCAN": -2.53, "HSE06": -2.55, "PBEsol": -2.39}, "agreement_between_methods": "The three methods agree on the sign. They span 0.16 eV, or 6% of their mean size.", "parts_in_r²SCAN_eV": {"initial_state": -2.46, "screening": -0.17}, "alignment_and_images_included_in_r²SCAN_eV": -0.84, "reference_sites_in_r²SCAN": [{"is_this_atom's": true, "share": 0.75, "neighbours": "3 Si at 1.73 to 1.74 Å", "Bader_charge_e": -2.31, "shift_from_the_mean_eV": 0.1}, {"share": 0.25, "neighbours": "3 Si at 1.73 Å", "Bader_charge_e": -2.31, "shift_from_the_mean_eV": -0.3}]}, {"line": "Si 2p", "atom": "Si6", "which": "of the Si at and around the defect, the one with the largest initial-state shift, which is on or near a site of its own, 3.0 Å from the nearest part of the defect", "neighbours_in_r²SCAN": "4 N at 1.63 to 1.76 Å", "Bader_charge_in_r²SCAN_e": 3.09, "against": "the line of Si in the perfect crystal", "shift_eV": {"r²SCAN": -1.49, "HSE06": -1.49, "PBEsol": -1.45}, "agreement_between_methods": "The three methods agree on the sign. They span 0.04 eV, or 3% of their mean size.", "parts_in_r²SCAN_eV": {"initial_state": -1.48, "screening": -0.01}, "alignment_and_images_included_in_r²SCAN_eV": -0.82, "reference_sites_in_r²SCAN": [{"neighbours": "4 N at 1.73 to 1.74 Å", "Bader_charge_e": 3.08}]}], "structure_in_r²SCAN": {"shape": "One Cd lies on a 4-fold site of Si, with 4 N at 2.07 to 2.10 Å.", "largest_force_eV_per_Å": 0.02, "triplet_above_the_closed_shell_at_this_structure_and_k_point_eV": 5.13, "nearest_and_most_shifted_atoms": {"columns": "atom, x, y and z (Å from the defect's middle), Bader charge (e), and initial-state shift (eV; N 1s and Si 2p) from its own site in the perfect crystal, or for one of the defect's own atoms from its reference", "rows": ["Cd1 0.000 0.000 0.000 +1.08 –", "N2 -0.902 -0.537 1.784 -2.16 -2.46", "N3 -0.902 -0.536 -1.786 -2.16 -2.46", "N4 1.941 -0.768 0.001 -2.17 -2.46", "N5 0.367 2.066 -0.005 -2.16 -2.44", "Si6 0.094 -0.015 2.970 +3.09 -1.48", "Si7 0.094 -0.014 -2.972 +3.09 -1.48", "N8 -2.462 1.761 -0.001 -2.31 -0.83", "Si9 -1.073 2.845 -0.004 +3.08 -1.40", "Si10 -2.175 -1.531 -1.511 +3.09 -1.39", "Si11 -2.177 -1.532 1.515 +3.09 -1.39", "Si12 1.943 2.492 0.001 +3.09 -1.48", "Si13 2.584 -1.150 -1.459 +3.09 -1.45", "Si14 2.585 -1.150 1.461 +3.09 -1.45", "N15 -2.110 -2.441 0.002 -2.32 -0.84", "N16 0.312 1.723 2.927 -2.31 -0.82"]}, "primitive_cell_Å": ["0.0000 0.0000 -2.9061", "3.8027 -6.5865 0.0000", "-7.6055 0.0000 0.0000"], "supercell_matrix": [[0, 2, 1], [0, 1, -1], [-4, -1, 0]], "nearest_image_Å": 13.2}, "run_times": ["r²SCAN relaxation in VASP, with core levels and a triplet's single point (168 atoms): 789 s on 16 vCPUs (Intel Xeon).", "r²SCAN relaxation of the perfect cell in VASP, with core levels and Bader charges (168 atoms): 447 s on 16 vCPUs (AMD EPYC).", "r²SCAN single point in VASP, and its Bader charges in critic2, 2 runs (168 atoms): 265 to 285 s each on 16 vCPUs (AMD EPYC).", "r²SCAN single points without a core hole and with each, in VASP, from a semilocal warm-up, 3 runs (168 atoms): 382 to 740 s each on 16 vCPUs (AMD EPYC, Intel Xeon).", "HSE06 single point without a core hole, in VASP, from a semilocal warm-up, 2 runs (168 atoms): 684 to 842 s each on 16 vCPUs (Intel Xeon).", "HSE06 single point with a core hole, in VASP, from a semilocal warm-up, 5 runs (168 atoms): 758 to 1,112 s each on 16 vCPUs (AMD EPYC, Intel Xeon).", "PBEsol single points without a core hole and with each, in VASP, from a semilocal warm-up, 3 runs (168 atoms): 148 to 309 s each on 16 vCPUs (Intel Xeon).", "PBEsol single point without a core hole, in VASP, from a semilocal warm-up (168 atoms): 168 s on 16 vCPUs (AMD EPYC)."]}